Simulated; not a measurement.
{"formula": "Na2MoO4", "space_group": "Fd-3m", "property": "the electronic and static permittivities, Born charges and optical vibrations at Γ", "method": {"name": "the dielectric response, starting from the crystal as relaxed in PBEsol", "program": "our DFT code", "run_in": "PBEsol", "as_run": ["Our DFT code calculated the response to a field and the vibrations at Γ by perturbation theory in PBEsol, for the relaxed crystal."], "by_quantity": ["birefringence: PBEsol, of the electrons alone, at long wavelengths; in size", "refractive index: PBEsol, of the electrons alone, at long wavelengths"], "in_general": "Perturbation theory gives the electronic permittivity and, except in most magnets, the Born charges. Where it can't take the ground state's functional, another stands in. Harmonic vibrations give the ions' part. Against measurements, r²SCAN's electronic permittivity was typically 5% off (HSE06's 2%), at worst 31% high or 66% low, and the top frequency 3%. Across 120 crystals, r²SCAN's static permittivity was typically 4% off below 20, and 21% above. Our DFT code gives the electrons' response and force constants. A repeat uses VASP. Our own scripts take slopes where runs give only forces or Berry phases, impose symmetry and sum rules, find the modes, and apply Gonze and Lee's formulas."}, "notes": ["Our DFT code calculated the response to a field and the vibrations at Γ by perturbation theory in PBEsol, for the relaxed crystal."], "structure": {"origin_choice": 2, "cell": {"a": 9.086}, "sites": [["Na", "16c", 0, 0, 0], ["Mo", "8b", 0.375, 0.375, 0.375], ["O", "32e", 0.2622, 0.2622, 0.2622]], "relaxed_in": "PBEsol", "starting_structure": "a measured one from the Crystallography Open Database"}, "values": {"electronic_permittivity": 2.94, "static_permittivity": 6.4, "refractive_index": 1.715, "birefringence": 0, "lowest_optical_vibration_at_Γ_in_cm⁻¹": 113, "highest_vibration_at_Γ_without_the_longitudinal_shift_in_cm⁻¹": 896, "highest_vibration_at_Γ_with_the_longitudinal_shift_in_cm⁻¹": 901}, "notes_on_the_results": {"notes": ["Electronic permittivity ε∞, with the ions held: 2.94. Well below the gap and above the vibrations, the mean gives a refractive index of 1.715.", "Born charges in e, as means over directions: Na +1.26 (principal values +0.76, +1.51 and +1.51), Mo +3.23, O −1.44 (principal values −2.62, −0.85 and −0.85).", "Static permittivity, with the ions free and the cell held: 6.43. Of the 3.49 that the ions add to the mean, 1.43 comes from the vibration at 218 cm⁻¹ (kinetic energy 93% Na), 1.08 from that at 172 cm⁻¹ (78% Na and 17% Mo) and 0.52 from that at 826 cm⁻¹ (79% O and 21% Mo). The polar vibrations' mean frequency, weighted by what each adds and taken over inverse squares, is 219 cm⁻¹.", "Optical vibrations at Γ, without the longitudinal shift, in cm⁻¹: 113 (×3), 116 (×3), 167 (×3), 172* (×3), 195 (×2), 218* (×3), 231 (×3), 279, 300 (×2), 301* (×3), 363 (×2), 372 (×3), 809 (×3), 826* (×3), 891, 896. Those marked * are infrared-active. The lowest one's kinetic energy is 69% Mo and 31% O, and the highest one's 100% O. With the field that a long polar wave brings, the highest frequency in any direction is 901 cm⁻¹, and that vibration's kinetic energy is 79% O and 20% Mo."]}, "run_times": {"this_calculation": ["Our DFT code, PBEsol DFPT Γ-point phonons, permittivity and Born charges with their ground state (14 atoms, 4×4×4 k-mesh): 91 s on 4 vCPUs (Intel Xeon)."]}}